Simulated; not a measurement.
{"formula": "NaTl3Cl6", "space_group": "P2_1/c", "property": "band gap", "method": {"name": "HSE06, without phonons or spin–orbit coupling, but for the values that name the coupling", "program": "dft", "known_error": "In our tests on 150 semiconductors to which it gave 1 to 4 eV, HSE06 missed the measured gap by 0.3 eV on average, and was up to about 1 eV too narrow in ionic ones."}, "notes": ["HSE06's band edges were sought on its k-mesh, at points where the ground state's bands lie at or near their edges, and where its own levels pointed to a narrower gap. So a place that symmetry doesn't fix is usually taken from those bands, and is only rough.", "The change that spin–orbit coupling makes to the gap is from HSE06 made self-consistent with it.", "Coordinates of k are in the reciprocal axes of the conventional cell."], "structure": {"cell": {"a": 7.05, "b": 7.496, "c": 12.489, "beta": 123.75}, "sites": [["Na", "2a", 0, 0, 0], ["Tl", "2d", 0.5, 0, 0.5], ["Tl", "4e", 0.2254, 0.0747, 0.7502], ["Cl", "4e", 0.1567, 0.1859, 0.4615], ["Cl", "4e", 0.279, 0.7042, 0.4622], ["Cl", "4e", 0.3387, 0.0092, 0.2556]], "relaxed_in": "r²SCAN+rVV10", "starting_structure": "a calculated one from the Alexandria database"}, "values": {"band_gap_eV": 2.74, "gap_type": "indirect", "valence_top_at": "near k = (0.08, 0.41, −0.08)", "conduction_bottom_at": "Γ", "least_direct_gap_eV": 2.81, "least_direct_gap_at": "Γ", "band_gap_with_spin_orbit_eV": 2.75, "least_direct_gap_with_spin_orbit_eV": 2.82}, "ground_state": {"method": "r²SCAN+rVV10", "program": "dft", "energy_above_hull_meV_per_atom": 1, "band_gap_eV": 2.09, "band_gap_with_spin_orbit_eV": 2.1, "magnetic_order": "none"}, "run_times": {"this_property": ["HSE06 single point with band energies (20 atoms, 24 k-points, bands at 5 k-points): 55 s on 32 vCPUs (Intel Xeon).", "HSE06 single point with band energies (20 atoms, 8 k-points, bands at 1 k-point): 29 s on 16 vCPUs (Intel Xeon).", "HSE06+SOC single point with band energies (20 atoms, 8 k-points, bands at 1 k-point): 2.1 min on 32 vCPUs (Intel Xeon).", "Together these used 1.7 vCPU-hours."]}}